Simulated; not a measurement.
{"formula": "CsSn2VBr8", "space_group": "P-1", "property": "electric field gradients and quadrupole couplings", "method": {"name": "r²SCAN+U+rVV10 (U = 1 eV on V)", "program": "dft", "known_error": "In our tests on 74 crystals, none a known magnet or with a U, 83 quadrupole couplings lay typically 10% from the measured ones, but small ones can be far off, and in four salts with nearly degenerate d orbitals Fe's Mössbauer splittings were mostly 1.6 to 3 times too large."}, "notes": ["The gradients are for atoms at rest. Vzz is the tensor's principal value of largest size. A coupling is the size of eQVzz/h, for the isotope's tabulated quadrupole moment Q (Stone, IAEA, INDC(NDS)-0833, 2021). A site's number counts its element's sites in the structure's order.", "Spin–orbit coupling is left out, which can move the gradients at and beside Sn. In our tests it moved some heavy elements' by next to nothing, and Bi's in Bi₂Se₃ by over half.", "The gradients are those of the magnetic state, whose order, uneven filling of the orbitals or slight distortion can give a site a gradient or an asymmetry that the structure's symmetry forbids. Where it makes a site's atoms differ, the largest is given. An NQR line leaves out the hyperfine field of that order, which would split it.", "The remaining notes are on the crystal's structure and ground state.", "In our tests on five chlorides and bromides, the gap in r²SCAN with a U was up to 1.5 eV too narrow.", "r²SCAN+U+rVV10 can choose the wrong magnetic order, or give one to a crystal that really has none."], "caution": "Some of these results are doubtful; see the notes after them.", "values": {"sites": {"Cs": {"Vzz_1e21_V_per_m2": 3.93, "asymmetry": 0.95, "isotope": "133Cs", "quadrupole_coupling_size_MHz": 0.326, "highest_NQR_line_MHz": 0.063}, "Sn": {"Vzz_1e21_V_per_m2": -6.94, "asymmetry": 0.17}, "V": {"Vzz_1e21_V_per_m2": -7.63, "asymmetry": 0.11, "isotope": "51V", "quadrupole_coupling_size_MHz": 9.59, "highest_NQR_line_MHz": 2.05}, "Br1": {"Vzz_1e21_V_per_m2": -19.9, "asymmetry": 0.17, "Vzz_axis": "at 88° to its shortest bond (to V)", "isotope": "79Br", "quadrupole_coupling_size_MHz": 149, "highest_NQR_line_MHz": 74.6}, "Br2": {"Vzz_1e21_V_per_m2": -13.9, "asymmetry": 0.78, "Vzz_axis": "at 87° to its shortest bond (to V)", "isotope": "79Br", "quadrupole_coupling_size_MHz": 103, "highest_NQR_line_MHz": 56.8}, "Br3": {"Vzz_1e21_V_per_m2": 14.9, "asymmetry": 0.62, "Vzz_axis": "towards a neighbouring V", "isotope": "79Br", "quadrupole_coupling_size_MHz": 111, "highest_NQR_line_MHz": 59.0}, "Br4": {"Vzz_1e21_V_per_m2": 18.2, "asymmetry": 0.68, "Vzz_axis": "at 15° to its shortest bond (to Sn)", "isotope": "79Br", "quadrupole_coupling_size_MHz": 136, "highest_NQR_line_MHz": 73.2}}}, "structure": {"cell": {"a": 7.165, "b": 6.906, "c": 8.45, "alpha": 72.85, "beta": 88.9, "gamma": 90.33}, "sites": [["Cs", "1a", 0, 0, 0], ["Sn", "2i", 0.4439, 0.4873, 0.2589], ["V", "1g", 0, 0.5, 0.5], ["Br", "2i", 0.0578, 0.4144, 0.2218], ["Br", "2i", 0.246, 0.778, 0.4043], ["Br", "2i", 0.248, 0.2476, 0.6277], ["Br", "2i", 0.46, 0.7741, 0.9544]], "relaxed_in": "r²SCAN+U+rVV10 (U = 1 eV on V)", "starting_structure": "a calculated one from the Alexandria database"}, "ground_state": {"method": "r²SCAN+U+rVV10", "program": "dft", "energy_above_hull_meV_per_atom": 43, "magnetic_order": "ferromagnetic", "kind_of_order_is_decided_in_this_method": false}, "notes_on_the_results": {"notes": ["By Löwdin's projections, Br1's p orbital along the axis of Vzz holds 1.91 electrons, and the two across it 1.73 each on average; Br3's p orbital along the axis of Vzz holds 1.72 electrons, and the two across it 1.83 each on average; Br4's p orbital along the axis of Vzz holds 1.66 electrons, and the two across it 1.84 each on average. These counts move charge from anions to cations, so they compare only between sites with like neighbours, and to about 0.03 electron. In our tests an imbalance of under 0.2 electron followed the gradient poorly.", "Where the asymmetry is near 1, Vzz's sign and axis say little.", "The remaining notes are on the crystal's structure and ground state.", "The magnetic order is undecided, since the lowest states are too close to rank with confidence.", "The gap depends on the order: in r²SCAN+U+rVV10 and on the same k-points, another state, with opposed spins and no net moment, has a gap that is 0.12 eV wider.", "The electrons with a U may settle in several states, and this is the lowest that a search found in this cell."]}, "run_times": {"this_property": ["r²SCAN+U+rVV10 single point with electric field gradients (12 atoms, 96 k-points, spin-polarised): 70 s on 16 vCPUs (Intel Xeon).", "r²SCAN+U+rVV10 single point (12 atoms, 96 k-points, spin-polarised): 1.8 min on 16 vCPUs (Intel Xeon).", "Together these used 47 vCPU-minutes."]}}